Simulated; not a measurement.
{"formula": "Ag2CdSiSeS3", "space_group": "Cm", "property": "infrared spectrum", "method": {"name": "r²SCAN, from the harmonic vibrations at Γ and the Born charges", "program": "dft", "known_error": "In our tests of r²SCAN on 200 measured infrared and Raman lines of 41 crystals, half of the frequencies were within 1.6% and nine in ten within 7%, soft ones worst, but no intensity was compared with a measurement."}, "notes": ["By symmetry, the optical modes are 12A′ + 9A″, seen in both Raman and infrared spectra.", "Only a few kinds of bond are examined in naming a mode's motion, so it may also stretch others.", "The lines are at their harmonic, transverse frequencies. Stability away from Γ wasn't calculated. Intensities are areas, averaged over directions and for a mole of the formula as it's written. A relative one has the largest as 100. Brackets give the direction of the field that is absorbed. Only the main shares of the kinetic energy are given.", "The remaining notes are on the crystal's structure and ground state.", "r²SCAN puts Cu's and Ag's filled d levels too high, so such a compound's gap is typically 0.6 to 1.1 eV too narrow, and can close."], "caution": "Some of these results are doubtful; see the notes after them.", "values": {"infrared_active_lines": 21, "strongest_line_cm-1": 471, "its_intensity_km_per_mol": 649, "total_intensity_km_per_mol": 2392, "highest_polar_longitudinal_frequency_cm-1": 525, "lines": [{"frequency_cm-1": 34, "symmetry": "A′ (⊥ b)", "relative_intensity": 0, "raman_active": true, "kinetic_energy": "Ag 51%, Cd 31%"}, {"frequency_cm-1": 34, "symmetry": "A″ (∥ b)", "relative_intensity": 0, "raman_active": true, "kinetic_energy": "Cd 43%, Ag 41%"}, {"frequency_cm-1": 50, "symmetry": "A″ (∥ b)", "relative_intensity": 0, "raman_active": true, "kinetic_energy": "Ag 87%"}, {"frequency_cm-1": 60, "symmetry": "A′ (⊥ b)", "relative_intensity": 0, "raman_active": true, "kinetic_energy": "Ag 83%"}, {"frequency_cm-1": 65, "symmetry": "A″ (∥ b)", "relative_intensity": 0, "raman_active": true, "kinetic_energy": "Ag 89%"}, {"frequency_cm-1": 78, "symmetry": "A′ (⊥ b)", "relative_intensity": 0, "raman_active": true, "kinetic_energy": "Cd 69%, Ag 16%"}, {"frequency_cm-1": 128, "symmetry": "A′ (⊥ b)", "relative_intensity": 12, "raman_active": true, "kinetic_energy": "Se 43%, Ag 35%"}, {"frequency_cm-1": 131, "symmetry": "A″ (∥ b)", "relative_intensity": 17, "raman_active": true, "kinetic_energy": "Se 49%, Ag 24%"}, {"frequency_cm-1": 154, "symmetry": "A′ (⊥ b)", "relative_intensity": 25, "raman_active": true, "kinetic_energy": "Cd 28%, S 27%, Se 19%"}, {"frequency_cm-1": 184, "symmetry": "A″ (∥ b)", "relative_intensity": 9, "raman_active": true, "kinetic_energy": "S 44%, Se 29%"}, {"frequency_cm-1": 189, "symmetry": "A′ (⊥ b)", "relative_intensity": 0, "raman_active": true, "kinetic_energy": "Se 48%, S 27%"}, {"frequency_cm-1": 227, "symmetry": "A″ (∥ b)", "relative_intensity": 0, "raman_active": true, "kinetic_energy": "S 87%"}, {"frequency_cm-1": 235, "symmetry": "A′ (⊥ b)", "relative_intensity": 6, "raman_active": true, "kinetic_energy": "S 74%, Se 16%"}, {"frequency_cm-1": 248, "symmetry": "A″ (∥ b)", "relative_intensity": 8, "raman_active": true, "kinetic_energy": "S 85%"}, {"frequency_cm-1": 267, "symmetry": "A′ (⊥ b)", "relative_intensity": 5, "raman_active": true, "kinetic_energy": "S 83%"}, {"frequency_cm-1": 269, "symmetry": "A″ (∥ b)", "relative_intensity": 3, "raman_active": true, "kinetic_energy": "S 90%"}, {"frequency_cm-1": 280, "symmetry": "A′ (⊥ b)", "relative_intensity": 5, "raman_active": true, "kinetic_energy": "S 90%"}, {"frequency_cm-1": 337, "symmetry": "A′ (⊥ b)", "relative_intensity": 9, "raman_active": true, "kinetic_energy": "S 62%, Si 25%"}, {"frequency_cm-1": 435, "symmetry": "A′ (⊥ b)", "relative_intensity": 75, "raman_active": true, "kinetic_energy": "Si 57%, S 41%", "motion": "stretches Si–S"}, {"frequency_cm-1": 471, "symmetry": "A″ (∥ b)", "relative_intensity": 100, "raman_active": true, "kinetic_energy": "Si 62%, S 38%", "motion": "stretches Si–S"}, {"frequency_cm-1": 499, "symmetry": "A′ (⊥ b)", "relative_intensity": 91, "raman_active": true, "kinetic_energy": "Si 64%, S 36%", "motion": "stretches Si–S"}]}, "structure": {"cell": {"a": 8.005, "b": 7.876, "c": 7.055, "beta": 124.02}, "sites": [["Ag", "4b", 0, 0.2284, 0], ["Cd", "2a", 0.4811, 0, 0.4862], ["Si", "2a", 0.9773, 0, 0.4823], ["Se", "2a", 0.321, 0, 0.7285], ["S", "2a", 0.8676, 0, 0.6972], ["S", "4b", 0.3756, 0.2827, 0.2621]], "relaxed_in": "r²SCAN", "starting_structure": "a calculated one from the Open Quantum Materials Database"}, "ground_state": {"method": "r²SCAN", "program": "dft", "energy_above_hull_meV_per_atom": 25, "magnetic_order": "none"}, "notes_on_the_results": {"notes": ["The second strongest line, at 499 cm⁻¹, is 91% as strong as the strongest, so a small error could make them change places.", "The Born charges, as means over directions and each element's atoms, are 1.09 for Ag, 2.34 for Cd, 2.91 for Si, −1.68 for Se and −1.92 for S. A line's dipole needn't follow from the mean Born charges, since their principal values run from 1.62 to 2.73 for Cd, from −2.64 to −1.04 for Se and from −3.04 to −1.20 for S."]}, "run_times": {"this_property": ["r²SCAN DFPT Γ-point phonons, permittivity and Born charges with their ground state (8 atoms, 128 k-points, further k-points of its own for the field's response): 75 s on 16 vCPUs (AMD EPYC)."]}}